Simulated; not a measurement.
{"formula": "Th5Sn4", "space_group": "P6_3/mcm", "property": "orbital make-up of the electronic states", "method": {"name": "r²SCAN, with Löwdin's projections of the states", "program": "our DFT code", "known_error": "In our tests on 61 crystals, our DFT code and VASP agreed within 0.05 eV on a centre and 1 point on a share nine times in ten, but another choice of orbitals often changes a share by 10 to 60% of itself, and typically moves a centre by 0.1 eV, or by 0.3 for an early metal's d and 0.7 for a metal's p."}, "notes": ["Our DFT code projects the states on free atoms' orbitals, made orthogonal by Löwdin's method, and our own script averages over energy, so counts and shares are approximate.", "A shell's centre is the mean energy of the middle 80% of its filled states, over all its element's atoms, and its marks are the means around their 10% and 90% points. Its count includes its share of the bonds, so a formally empty shell has one too.", "Energies are from the Fermi level, and states are counted down to −12 eV, or −17 for Th 6d, Sn 5s and Sn 5p. A shell may have gaps between its marks, so its centre is a mean and needn't be a level. Weight in a distant band can pull a mark far out, and the centre too.", "Densities of states are of both spins, and are converged to about 5%, except beside narrow peaks and in dips. Those at the Fermi level are averaged over about 0.1 eV, so beside a steep edge they take in its tail.", "The rest of the states lies in shells that aren't named, such as most elements' outer s, or in no orbital, as between the atoms. Most metals' empty p shells aren't projected on, so their neighbours' counts and shares take in part of that weight.", "The d shell of Th is wide enough to take in part of the neighbours' states, so its weight in the filled states and at the Fermi level can be too high.", "The f shell of Th is empty in the free atom, so its count is mixed in from other states, and its weight in the filled states and at the Fermi level depends much on the projection.", "These states are calculated without spin–orbit coupling, which would split Sn 5p, Th 5f and Th 6d."], "caution": "The crystal's structure or ground state is in some doubt; see the notes after the results.", "structure": {"cell": {"a": 9.719, "c": 6.585}, "sites": [["Th", "4d", "1/3", "2/3", 0], ["Th", "6g", 0.2778, 0, 0.25], ["Sn", "2b", 0, 0, 0], ["Sn", "6g", 0.6178, 0, 0.25]], "relaxed_in": "r²SCAN", "starting_structure": "a measured one from the Crystallography Open Database"}, "values": {"filled_shells": {"Th 6d": {"electrons_per_atom": 2.9, "centre_eV": -1.67, "lower_mark_eV": -5.5, "upper_mark_eV": -0.3}, "Th 5f": {"electrons_per_atom": 0.4, "centre_eV": -1.09, "lower_mark_eV": -3.6, "upper_mark_eV": -0.2}, "Sn 5s": {"electrons_per_atom": 1.3, "centre_eV": -7.12, "lower_mark_eV": -8.0, "upper_mark_eV": -5.2}, "Sn 5p": {"electrons_per_atom": 2.7, "centre_eV": -1.92, "lower_mark_eV": -3.5, "upper_mark_eV": -0.6}}, "states_at_the_fermi_level_per_eV_per_atom": 0.67, "mean_states_per_eV_per_atom_in_ranges_from_the_fermi_level": {"−1.5 to 0 eV": 0.93, "−0.3 to 0 eV": 0.93, "0 to 0.3 eV": 0.57, "0 to 1.5 eV": 0.9}, "shares_at_the_fermi_level_percent": {"Th 6d": 60, "Th 5f": 18, "Sn 5p": 17, "Sn 5s": 1, "the rest": 5}, "states_at_the_fermi_level_per_eV_per_atom_of_its_element": {"Th 6d": 0.72, "Th 5f": 0.22, "Sn 5s": 0.011, "Sn 5p": 0.25}}, "ground_state": {"method": "r²SCAN", "program": "our DFT code", "energy_above_hull_meV_per_atom": 0, "magnetic_order": "none"}, "notes_on_the_results": {"notes": ["Within 1.5 eV of the Fermi level the density of states, per eV and atom and averaged over about 0.1 eV, is highest (1.89) at the upper end of that range. Within 1.5 eV of the Fermi level it is lowest (0.37) at +0.35 eV.", "The remaining notes are on the crystal's structure and ground state.", "Learned potentials relaxed some other structures of this formula and put them higher, and DFT didn't calculate them, so one may still be lower."]}, "run_times": {"this_property": ["Our DFT code, r²SCAN single point with density of states (18 atoms, 150 k-points, 640-point k-mesh for the density of states): 52 s on 16 vCPUs (AMD EPYC)."]}}